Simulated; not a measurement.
{"formula": "Ga2SbAs", "space_group": "I-42d", "property": "point defect", "of": {"defect": "Sb vacancy"}, "method": {"name": "DD-RSH-CAM supercell at one k-point, with the atoms held where r²SCAN+rVV10 left them after a search in PBEsol, and corrected for its size", "program": "Our DFT code for the hybrid's energies, with VASP 6.6.1 for the search and the defect's orbitals, our DFT code for the band gap and the permittivities, and pydefect 0.10.1 for the correction", "known_error": "Seven anion vacancies' levels were 0.2 eV from measured ones on average. Those checks against measurement, and any on this hybrid's levels in the notes, took its energies from VASP, and weren't repeated with our DFT code's, which are used here."}, "notes": ["Charges from +3 to −3 were calculated, in a supercell of 48 atoms whose images lie 11.0 Å apart. There, at one mean-value k-point, away from Γ, VASP relaxed 21 defect structures with PBEsol, and then, with r²SCAN+rVV10, the best at each charge that the defect held. A relaxation stops, often at its first step in the second functional, once it is predicted to gain under 4 meV more in the first or 8 meV in the second, and that gain is counted. One that runs out of steps may have up to 50 meV left. The size correction (after Kumagai and Oba) uses a static permittivity of 15.0 to 15.2 by axis.", "The remaining notes are on the crystal's structure and ground state.", "Without spin–orbit coupling, a narrow gap in r²SCAN+rVV10 of a compound of Sb, Te, Hg or Tl can be too wide as well as too narrow.", "With spin–orbit coupling a gap in r²SCAN+rVV10 is usually too narrow, so it needn't be nearer the real one than the gap without."], "caution": "Some of these results are doubtful; see the notes after them.", "values": {"host_band_gap_eV": 1.21, "stable_charges": [1, -1, -3], "further_charges_may_be_stable": true, "transition_levels": [{"charges": "+1/-1", "above_valence_band_eV": null, "below_conduction_band_eV": null}, {"charges": "-1/-3", "above_valence_band_eV": null, "below_conduction_band_eV": null}]}, "structure": {"cell": {"a": 5.88, "c": 11.717}, "sites": [["Ga", "8d", 0.2749, 0.25, 0.125], ["Sb", "4a", 0, 0, 0], ["As", "4b", 0, 0, 0.5]], "relaxed_in": "r²SCAN+rVV10", "starting_structure": "a calculated one from the Alexandria database"}, "ground_state": {"method": "r²SCAN+rVV10", "program": "our DFT code", "energy_above_hull_meV_per_atom": 17, "magnetic_order": "none"}, "notes_on_the_results": {"notes": ["VASP then ran DD-RSH-CAM on seven of the defect's structures and on the perfect cell, with the atoms held. Those are the states that were stable in r²SCAN or might become so, and the hybrid hasn't tested any other charge. The valence-band top is the perfect cell's highest level, moved by r²SCAN's step from its k-point to the true top, and the gap of 1.2 eV is DD-RSH-CAM's by our DFT code. These values leave out spin–orbit coupling, which narrows the ground state's gap by 0.15 eV. DD-RSH-CAM's share of exact exchange falls from 100% at short range to 7% at long range, which is the inverse of the crystal's electronic permittivity, and is half way between at 0.4 Å. Our DFT code then ran each of VASP's DD-RSH-CAM supercells again, with its own PAW files, starting from VASP's spins, and sought no other spin. The hybrid's energies and forces, the potentials for its size corrections and the perfect cell's levels are all our DFT code's. VASP's runs give only the shapes and heights of the defect's orbitals, which decide whether a state counts, and the atoms' shares of the spin.", "As the Fermi level rises through the gap, the defect's charge goes from +1 to −1, then −3.", "At a charge of +1, its 4 nearest Ga (at first 2.63 Å away) move by up to 0.4 Å outwards and 0.7 Å inwards. At a charge of −1, its 4 nearest Ga (at first 2.63 Å away) move about 0.55 Å inwards. At a charge of −3, one Ga atom nearby moves 2.9 Å, into the empty site, and then has 3 Ga at 2.41 to 2.44 Å.", "At a charge of −3 it has in effect become Ga on Sb's site beside a vacancy of Ga. No barrier to that change was calculated, so a plain vacancy may persist, with other levels. Only the nearest neighbours are listed, so longer bonds may be left out.", "Separate calculations, on this crystal or similar ones, suggest that, at a charge of +1, 0 or −1, the vacancy may have a lower structure than this search found, in which an atom of another element has left its own site for the empty one. So the values that this is estimated to change most aren't given, and others may be off by some tenths of an eV. The other values and notes are for the structures that were found, which may persist behind a barrier that wasn't calculated."]}, "run_times": {"this_property": ["Our DFT code, r²SCAN DFPT permittivity and Born charges with their ground state (8 atoms, 200 k-points, further k-points of its own for the field's response): 61 s on 16 vCPUs (AMD EPYC).", "Our DFT code, RPA@r²SCAN dielectric matrix at one q-point with its ground state (8 atoms, 4 k-points, 845 empty bands, 150 eV screening cutoff): 19 s on 16 vCPUs (AMD EPYC).", "Our DFT code, DD-RSH-CAM single point (8 atoms, 75 k-points): 25 s on 16 vCPUs (AMD EPYC).", "Our DFT code, DD-RSH-CAM's screened stand-in single point with band energies (8 atoms, 75 k-points, bands at 3 k-points): 49 s on 16 vCPUs (AMD EPYC).", "Our DFT code, r²SCAN single point, 2 runs (8 atoms): 12 s (200 k-points) and 13 s (75 k-points) on 4 vCPUs.", "Our DFT code, r²SCAN single point with band energies, 3 runs (8 atoms): from 8 s (5×5×5 k-mesh, bands at 4 k-points) to 15 s (147 k-points, bands at 3 k-points) on 4 vCPUs (Intel Xeon), summing to 37 s.", "Our DFT code, HSE06 single point with band energies (8 atoms, 75 k-points, bands at 2 k-points): 61 s on 16 vCPUs (AMD EPYC).", "Our DFT code, r²SCAN DFPT Γ-point phonons, permittivity and Born charges with their ground state (8 atoms, 200 k-points, further k-points of its own for the field's response): 78 s on 16 vCPUs (AMD EPYC).", "pydefect, finite-size charge corrections, 36 runs: 1 to 4 s each on 4 vCPUs, summing to 97 s.", "Our DFT code, DD-RSH-CAM single point of a supercell, 8 runs (1 k-point): from 78 s (47 atoms) to 5.3 min (48 atoms) on 4 vCPUs (Intel Xeon), summing to 18 min.", "Its runs, timed or not, include those on the perfect crystal, and the semilocal search for the defect's structures."]}}